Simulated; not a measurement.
{"formula": "SiC", "crystal": "4H-SiC", "space_group": "P6_3mc", "property": "how much a point defect lowers the lattice thermal conductivity", "of": {"defect": "Cu on Si's site", "site": "2b (0.3333, 0.6667, 0.25)", "charge": -2, "unpaired_electrons": 1, "guest's_distance_from_that_site_in_r²SCAN_Å": 0.02, "masses_amu": {"Cu": 63.5, "Si": 28.1}, "1e20_per_cm3_as_percent_of_the_atoms": 0.1}, "series": ["Defects on Si's site in 4H-SiC, at a charge of −2, as scatterers of heat", "Cu on Si's site in 4H-SiC, at each charge, as a scatterer of heat", "Cu on Si's site in different crystals, at a charge of −2, as a scatterer of heat"], "method": {"programs": "VASP 6.6.1 for the forces, phono3py 4.13 for three-phonon scattering and the Boltzmann equation, FourPhonon 1.3 for four-phonon scattering, and our own scripts for the sum over the three lowest branches, isotope scattering (by Tamura's formula), relaxations, force constants and T-matrix", "steps": ["The defect's spin and starting structure were taken from a separate search of ours in VASP, among several structures. By that search's energies in r²SCAN, set against HSE06's band edges, this is its stable charge for Fermi levels from 2.11 to 2.82 eV above the valence-band top, in a gap of 3.14 eV.", "It was relaxed in r²SCAN in supercells of 72 and 256 sites, and from r²SCAN's structure in HSE06 and in PBEsol in 72, each at that method's own lattice constants, in a uniform background charge, with its spin held. Since one k-point can distort a defect in the small supercell, r²SCAN relaxed it there with 3 symmetric ones, and the force that one alone then leaves was taken out of the other two methods' relaxations. Its distances and stretching constants are given for the large supercell in r²SCAN, and for the small one in the other two. ", "In each of those, force constants were calculated for the guest and its first neighbours, and for any far-moved or spin-bearing atoms and their neighbours, by moves of ±0.02 Å, with symmetry used for equivalent atoms. In r²SCAN's small supercell that was done for the nearest 17 atoms, out to about the second neighbours, and every method takes the outer ones' part from there. HSE06 and PBEsol take the change from the small supercell to the large one from r²SCAN. Further out, to about 8 Å, the change in the force constants comes from the defect's strain and the pure crystal's third-order constants.", "Each phonon's rate of scattering is the T-matrix's, which holds to all orders for one defect in an endless crystal (after Mingo and others, 2010). It's averaged over the defect's orientations, multiplied by the concentration, and added to the phonon's other rates. A rate that is given for a frequency is a weighted mean over the phonons within about 12% of it, each scaled to it as the fourth power (or within about 20% and as the square, for the pure crystal's). So near a sharp resonance it can be far from the rate at that very frequency. Mass and bonds interfere, so their separate parts don't add up to the whole. A resonance here is a frequency at which one scattering channel's phase shift rises through an odd multiple of π/2, where that channel scatters as strongly as it can. It may be sharp or very broad, and is counted only if the shift goes on by at least 0.1π before it falls back. The shifts are found with the crystal's spectrum smoothed over about 0.2% of its highest frequency, so a resonance that needs a sharper feature of that spectrum, such as a flat band's edge, isn't counted. In 200 tests on coarser grids of frequencies and wavevectors, 96% gave the same result within 3%. In the others the lowest resonance moved by up to 60%, or was found on only one grid.", "The pure crystal was relaxed in each method, at 0 K and with no thermal expansion. HSE06's was relaxed in r²SCAN with the hybrid's change in the forces and stress added, as found in a supercell of 72 atoms.", "Its harmonic force constants come from moving each atom by ±0.02 Å, in r²SCAN in a supercell of 256 atoms. HSE06's and PBEsol's are those, plus the method's own difference from r²SCAN in 72 atoms. Each supercell has one k-point, away from Γ, and a cutoff of 420 eV. The dipoles' long-range part has VASP's Born charges in PBEsol, and the electronic permittivity in r²SCAN from our DFT code. It's multiplied by 1.02 in HSE06 and 0.92 in PBEsol, as fitted to their distant force constants.", "Its third- and fourth-order constants were fitted to the forces in small, randomly shaken supercells, in r²SCAN and in PBEsol. HSE06 has no fit of its own. It takes r²SCAN's, with the third order multiplied by 1.03, the ratio of the two methods' cubic forces in one shaken supercell.", "The conductivity is the lattice's alone, with three-phonon, four-phonon and natural isotope scattering, and is a mean over directions unless one is named. Relaxation times were summed over a mesh of 3,703 wavevectors, except in the three lowest branches, which our own script summed over 6,000 distinct ones that crowd towards Γ. There the three- and four-phonon rates are interpolated, with the three-phonon ones near Γ calculated on meshes two and four times as fine. For longer waves than were calculated, both are taken to fall as the square of the frequency. What the full solution of the Boltzmann equation adds to the relaxation times' result was taken from a mesh of 1,125 wavevectors, and the tunnelling between branches was added."], "known_error": "This method missed our pass mark against measurements at 300 K. For 11 impurities that give few free carriers, r²SCAN's added thermal resistivity is typically off by a factor of 1.6, either way, where the mark was 1.5. The worst three are off by 2.5 to 3, and the conductivity itself typically by 22%. Of 21 pairs of their samples that differ clearly, 15 are in the right order. A twelfth impurity gave no result. It's much worse for dopants that give free carriers. For five in Si, 3C-SiC and GaN, the measured added resistivity is typically four times r²SCAN's, and can be far more, probably because the carriers' own scattering is left out. So these values aren't those of a crystal with that many free carriers. The change in the force constants is cut off beyond the nearest atoms, in every method alike. Against r²SCAN's own forces for a frozen sound wave, on ten dopants, that put the bonds' part of the scattering off by about 10% in the middle of the acoustic band, and by a typical factor of 1.5 (2.7 at worst) at the lowest frequencies tested, either way. Against published calculations of 12 defects, r²SCAN's added resistivity is within 40% for nine. For three shallow dopants it's about two to four times smaller than theirs, which we haven't explained."}, "results": {"r²SCAN": {"mean_conductivity_at_300_K_without_free_carriers_W_per_m_K": {"pure": 412, "1e17 per cm³": 409, "1e18 per cm³": 385, "1e19 per cm³": 291, "1e20 per cm³": 146, "1e21 per cm³": 49.4}, "defects_per_cm3_that_lower_it_by": {"a tenth": 1.7e+18, "half": 3.8e+19}, "with_1e20_defects_per_cm3": {"fall_at_300_K_percent": 64, "added_thermal_resistivity_at_300_K_m_K_per_kW": 4.4, "conductivity_at_300_K_with_part_of_the_scattering_W_per_m_K": {"the change of mass alone": 240, "the change of the bonds alone": 170}, "other_conductivities_W_per_m_K": {"across c, at 300 K": {"pure": 438, "with_defects": 148}, "along c, at 300 K": {"pure": 360, "with_defects": 143}, "at 200 K": {"pure": 898, "with_defects": 233}, "at 400 K": {"pure": 260, "with_defects": 110}, "at 600 K": {"pure": 150, "with_defects": 77.7}, "with boundaries that limit free paths to 20 nm, at 300 K": {"pure": 32.1, "with_defects": 23.1}, "with boundaries that limit free paths to 100 nm, at 300 K": {"pure": 93.8, "with_defects": 44.9}, "with boundaries that limit free paths to 1000 nm, at 300 K": {"pure": 233, "with_defects": 72.9}}, "below_which_half_of_the_heat_is_carried_by_relaxation_times_at_300_K": {"frequency_THz": {"pure": 5.1}, "free_path_nm": {"pure": 700}}, "mean_scattering_rates_of_phonons_at_300_K_per_ns": {"2 THz": {"by_the_defects": 0.95, "by_their_mass_alone": 0.13, "by_their_bonds_alone": 0.74, "in_the_pure_crystal": 1.9}, "3 THz": {"by_the_defects": 6.8, "by_their_mass_alone": 0.76, "by_their_bonds_alone": 4.3, "in_the_pure_crystal": 6.6}, "4 THz": {"by_the_defects": 77, "by_their_mass_alone": 3.2, "by_their_bonds_alone": 17, "in_the_pure_crystal": 6.6}, "6 THz": {"by_the_defects": 230, "by_their_mass_alone": 48, "by_their_bonds_alone": 150, "in_the_pure_crystal": 22}, "8 THz": {"by_the_defects": 140, "by_their_mass_alone": 130, "by_their_bonds_alone": 180, "in_the_pure_crystal": 30}, "12 THz": {"by_the_defects": 110, "by_their_mass_alone": 52, "by_their_bonds_alone": 110, "in_the_pure_crystal": 100}}}, "lowest_resonance": {"frequency_THz": 4.5}, "the_guest's_neighbours": [{"to": "2 C", "distance_Å": 2.01, "stretching_constant_eV_per_Å2": 5.7}, {"to": "1 C", "distance_Å": 2.02, "stretching_constant_eV_per_Å2": 5.1}, {"to": "1 C", "distance_Å": 2.04, "stretching_constant_eV_per_Å2": 5.0}], "Si's_neighbours_in_the_pure_crystal": [{"to": "4 C", "distance_Å": 1.89, "stretching_constant_eV_per_Å2": 10.0}], "principal_stiffnesses_against_moving_that_atom_alone_eV_per_Å2": {"Cu": [8.6, 11.2, 11.9], "Si in the pure crystal": [25.7, 26.5, 26.5]}}, "HSE06": {"mean_conductivity_at_300_K_without_free_carriers_W_per_m_K": {"pure": 454, "1e17 per cm³": 449, "1e18 per cm³": 419, "1e19 per cm³": 309, "1e20 per cm³": 150, "1e21 per cm³": 48.8}, "defects_per_cm3_that_lower_it_by": {"a tenth": 1.4e+18, "half": 3.2e+19}, "with_1e20_defects_per_cm3": {"fall_at_300_K_percent": 67, "added_thermal_resistivity_at_300_K_m_K_per_kW": 4.5, "conductivity_at_300_K_with_part_of_the_scattering_W_per_m_K": {"the change of mass alone": 257, "the change of the bonds alone": 172}, "other_conductivities_W_per_m_K": {"across c, at 300 K": {"pure": 482, "with_defects": 151}, "along c, at 300 K": {"pure": 396, "with_defects": 149}, "at 200 K": {"pure": 973, "with_defects": 232}, "at 400 K": {"pure": 287, "with_defects": 115}, "at 600 K": {"pure": 165, "with_defects": 81.5}, "with boundaries that limit free paths to 20 nm, at 300 K": {"pure": 33.0, "with_defects": 23.6}, "with boundaries that limit free paths to 100 nm, at 300 K": {"pure": 98.2, "with_defects": 46.0}, "with boundaries that limit free paths to 1000 nm, at 300 K": {"pure": 251, "with_defects": 74.4}}, "below_which_half_of_the_heat_is_carried_by_relaxation_times_at_300_K": {"frequency_THz": {"pure": 5.1}, "free_path_nm": {"pure": 820}}, "mean_scattering_rates_of_phonons_at_300_K_per_ns": {"2 THz": {"by_the_defects": 1.1, "by_their_mass_alone": 0.13, "by_their_bonds_alone": 0.89, "in_the_pure_crystal": 1.8}, "3 THz": {"by_the_defects": 7.6, "by_their_mass_alone": 0.76, "by_their_bonds_alone": 5.2, "in_the_pure_crystal": 6.0}, "4 THz": {"by_the_defects": 73, "by_their_mass_alone": 3.2, "by_their_bonds_alone": 21, "in_the_pure_crystal": 5.9}, "6 THz": {"by_the_defects": 270, "by_their_mass_alone": 47, "by_their_bonds_alone": 160, "in_the_pure_crystal": 20}, "8 THz": {"by_the_defects": 140, "by_their_mass_alone": 120, "by_their_bonds_alone": 180, "in_the_pure_crystal": 30}, "12 THz": {"by_the_defects": 110, "by_their_mass_alone": 52, "by_their_bonds_alone": 110, "in_the_pure_crystal": 91}}}, "lowest_resonance": {"frequency_THz": 4.5}, "the_guest's_neighbours": [{"to": "2 C", "distance_Å": 2.01, "stretching_constant_eV_per_Å2": 5.8}, {"to": "2 C", "distance_Å": 2.02, "stretching_constant_eV_per_Å2": 5.6}], "Si's_neighbours_in_the_pure_crystal": [{"to": "4 C", "distance_Å": 1.88, "stretching_constant_eV_per_Å2": 10.5}], "principal_stiffnesses_against_moving_that_atom_alone_eV_per_Å2": {"Cu": [9.0, 12.0, 12.5], "Si in the pure crystal": [26.4, 27.1, 27.1]}}, "PBEsol": {"mean_conductivity_at_300_K_without_free_carriers_W_per_m_K": {"pure": 415, "1e17 per cm³": 410, "1e18 per cm³": 378, "1e19 per cm³": 275, "1e20 per cm³": 133, "1e21 per cm³": 42.9}, "defects_per_cm3_that_lower_it_by": {"a tenth": 1.2e+18, "half": 3e+19}, "with_1e20_defects_per_cm3": {"fall_at_300_K_percent": 68, "added_thermal_resistivity_at_300_K_m_K_per_kW": 5.1, "conductivity_at_300_K_with_part_of_the_scattering_W_per_m_K": {"the change of mass alone": 237, "the change of the bonds alone": 149}, "other_conductivities_W_per_m_K": {"across c, at 300 K": {"pure": 440, "with_defects": 134}, "along c, at 300 K": {"pure": 363, "with_defects": 130}, "at 200 K": {"pure": 888, "with_defects": 202}, "at 400 K": {"pure": 262, "with_defects": 102}, "at 600 K": {"pure": 151, "with_defects": 72.5}, "with boundaries that limit free paths to 20 nm, at 300 K": {"pure": 31.6, "with_defects": 22.4}, "with boundaries that limit free paths to 100 nm, at 300 K": {"pure": 92.0, "with_defects": 42.9}, "with boundaries that limit free paths to 1000 nm, at 300 K": {"pure": 230, "with_defects": 67.8}}, "below_which_half_of_the_heat_is_carried_by_relaxation_times_at_300_K": {"frequency_THz": {"pure": 4.9}, "free_path_nm": {"pure": 850}}, "mean_scattering_rates_of_phonons_at_300_K_per_ns": {"2 THz": {"by_the_defects": 1.6, "by_their_mass_alone": 0.15, "by_their_bonds_alone": 1.3, "in_the_pure_crystal": 2.2}, "3 THz": {"by_the_defects": 12, "by_their_mass_alone": 0.91, "by_their_bonds_alone": 8.1, "in_the_pure_crystal": 6.0}, "4 THz": {"by_the_defects": 180, "by_their_mass_alone": 4.0, "by_their_bonds_alone": 37, "in_the_pure_crystal": 5.8}, "6 THz": {"by_the_defects": 210, "by_their_mass_alone": 66, "by_their_bonds_alone": 210, "in_the_pure_crystal": 23}, "8 THz": {"by_the_defects": 140, "by_their_mass_alone": 93, "by_their_bonds_alone": 160, "in_the_pure_crystal": 35}, "12 THz": {"by_the_defects": 120, "by_their_mass_alone": 46, "by_their_bonds_alone": 110, "in_the_pure_crystal": 100}}}, "lowest_resonance": {"frequency_THz": 4.2}, "the_guest's_neighbours": [{"to": "3 C", "distance_Å": 2.01, "stretching_constant_eV_per_Å2": 5.6}, {"to": "1 C", "distance_Å": 2.01, "stretching_constant_eV_per_Å2": 5.3}], "Si's_neighbours_in_the_pure_crystal": [{"to": "4 C", "distance_Å": 1.89, "stretching_constant_eV_per_Å2": 10.1}], "principal_stiffnesses_against_moving_that_atom_alone_eV_per_Å2": {"Cu": [8.1, 10.9, 11.3], "Si in the pure crystal": [24.6, 25.3, 25.3]}}}, "agreement": "At 300 K, 1e20 of these defects per cm³ lower the mean conductivity by 64% in r²SCAN, 67% in HSE06 and 68% in PBEsol. So the methods agree closely on the added resistivity, whose largest value is 1.17 times the smallest. Beside that of the Si that it replaces, the guest's mean stiffness is 60% lower in r²SCAN, 58% lower in HSE06 and 60% lower in PBEsol. In every method the change of the bonds alone scatters more than that of mass. The lowest resonance is at 4.5 THz in r²SCAN, 4.5 THz in HSE06 and 4.2 THz in PBEsol.", "structure": {"host": {"cell_in_Å": {"r²SCAN": {"a": 3.076, "c": 10.071}, "HSE06": {"a": 3.069, "c": 10.048}, "PBEsol": {"a": 3.079, "c": 10.08}}, "sites_in_r²SCAN": [["Si", "2a", 0.0, 0.0, 0.0], ["Si", "2b", 0.3333, 0.6667, 0.25], ["C", "2a", 0.0, 0.0, 0.1874], ["C", "2b", 0.3333, 0.6667, 0.4381]], "starting_structure": "a calculated one from the Alexandria database"}, "the_guest's_place_in_r²SCAN_as_fractions_of_the_cell": [0.326, 0.663, 0.25], "nearby_atoms_in_r²SCAN_in_Å_from_the_guest_with_x_along_a_and_y_in_the_plane_of_a_and_b": [["Cu", 0.0, 0.0, 0.0], ["C", 0.04, -1.89, -0.68], ["C", -1.61, 0.99, -0.68], ["C", 1.64, 0.95, -0.69], ["C", 0.01, 0.01, 2.04], ["Si", -3.03, 0.03, -0.01], ["Si", -1.48, -2.64, -0.01], ["Si", 0.02, -1.77, -2.49], ["Si", 0.02, -1.74, 2.52], ["Si", -1.52, 0.91, -2.49], ["Si", -1.49, 0.89, 2.52], ["Si", 1.53, -2.65, -0.01], ["Si", 3.06, 0.01, -0.01], ["Si", -1.53, 2.66, -0.01], ["Si", 1.52, 0.88, 2.51], ["Si", 1.54, 2.65, -0.01], ["Si", 1.55, 0.9, -2.51]]}, "notes": {"on all the methods": ["These values are for this defect alone, spread at random, with no clusters or precipitates. The higher concentrations may be far more than the crystal can dissolve.", "A charged defect comes with free carriers or with other defects that balance its charge, and their own scattering is left out, as is any heat that carriers conduct. For a shallow dopant, the free carriers can scatter more than the dopant does.", "The charge's pull on the ions is included only within the supercell. In 16 tests in r²SCAN, carrying it on to 11 Å by Coulomb's law typically raised the added resistivity by about 10% (from −4 to +21%), so it's probably a little low here, unless other charges screen that pull. The rates at the lowest frequencies typically rose by half, and at most nearly threefold, while some others fell. In 56 more tests it moved the lowest resonance by over 10% in about a tenth, and at most by a factor of two.", "Scattering by the defect's spin, or by its hopping between equivalent distortions, is left out.", "Spin–orbit coupling is left out.", "In r²SCAN, the added resistivity at 1e20 per cm³ changes by 3.5% without the finest mesh of wavevectors, by relaxation times, and by 0.55% if the second neighbours' own force constants come from the strain alone.", "The pure crystal's own force constants and scattering rates were calculated once beforehand, in 392 core-hours, which the runs below leave out.", "VASP prints its BRMIX warning once in a charged cell's first, rough run, since that starts from neutral atoms' density. That one is harmless."], "on r²SCAN": ["Its highest filled level lies only 0.40 eV below the lowest empty one of that spin. The force constants are sensitive to that gap, and phonons may also scatter by exciting the electrons, which is left out."], "on PBEsol": ["Its highest filled level lies only 0.21 eV below the lowest empty one of that spin. The force constants are sensitive to that gap, and phonons may also scatter by exciting the electrons, which is left out."]}, "run_times": ["r²SCAN relaxation in VASP, 3 runs (72 to 256 atoms): 1,279 to 10,159 s each on 32 vCPUs (AMD EPYC, Intel Xeon).", "r²SCAN relaxation in VASP (72 atoms): 665 s on 16 vCPUs (Intel Xeon).", "r²SCAN force constants in VASP, 4 runs (72 atoms): 1,198 to 2,137 s each on 16 vCPUs (AMD EPYC).", "the change in the force constants, and the supercell's stability, 4 runs: 1 to 3 s each on 4 vCPUs (AMD EPYC, Intel Xeon).", "r²SCAN force constants in VASP, 5 runs (256 atoms): 3,624 to 5,936 s each on 32 vCPUs (AMD EPYC, Intel Xeon).", "the T-matrix, and the Boltzmann equation in phono3py, 3 runs: 236 to 269 s each on 16 vCPUs (Intel Xeon).", "the scattering's phase shifts, for any resonances, 3 runs: 62 to 75 s each on 16 vCPUs (AMD EPYC).", "HSE06 relaxation in VASP (72 atoms): 845 s on 16 vCPUs (Intel Xeon).", "HSE06 single point, with the orbitals' phases, in VASP (72 atoms): 404 s on 16 vCPUs (AMD EPYC).", "HSE06 force constants in VASP, 3 runs (72 atoms): 2,753 to 4,146 s each on 16 vCPUs (AMD EPYC, Intel Xeon).", "PBEsol relaxation in VASP (72 atoms): 218 s on 16 vCPUs (AMD EPYC).", "PBEsol force constants in VASP (72 atoms): 877 s on 16 vCPUs (Intel Xeon)."]}